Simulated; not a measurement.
{"formula": "SrZrN2", "space_group": "R-3m", "property": "band gap", "method": {"name": "HSE06, without phonons or spin–orbit coupling, but for the values that name the coupling", "program": "dft", "known_error": "In our tests on 150 semiconductors to which it gave 1 to 4 eV, HSE06 missed the measured gap by 0.3 eV on average, and was up to about 1 eV too narrow in ionic ones."}, "notes": ["Coordinates of k are in the reciprocal axes of the conventional cell."], "structure": {"cell": {"a": 3.373, "c": 17.751}, "sites": [["Sr", "3a", 0, 0, 0], ["Zr", "3b", 0, 0, 0.5], ["N", "6c", 0, 0, 0.2335]], "relaxed_in": "r²SCAN", "starting_structure": "a calculated one from the Materials Project"}, "values": {"band_gap_eV": 1.17, "gap_type": "indirect", "valence_top_at": "Γ", "conduction_bottom_at": "zone-boundary point k = (0, 0.5, 1)", "least_direct_gap_eV": 1.73, "least_direct_gap_at": "zone-boundary point k = (0, 0.5, 1)", "band_gap_with_spin_orbit_eV": 1.15}, "ground_state": {"method": "r²SCAN", "program": "dft", "energy_above_hull_meV_per_atom": 0, "band_gap_eV": 0.63, "magnetic_order": "none"}, "notes_on_the_results": {"notes": ["The gap with spin–orbit coupling is HSE06's, less the 0.02 eV that the coupling takes from the gap in r²SCAN on this structure."]}, "run_times": {"this_property": ["HSE06 single point with band energies (4 atoms, 256 k-points, bands at 1 k-point): 13 s on 16 vCPUs (AMD EPYC).", "r²SCAN+SOC single point with band energies (4 atoms, 256 k-points, with a search for the band edges): 22 s on 4 vCPUs (AMD EPYC).", "Together these used 4.9 vCPU-minutes.", "Of these, the runs added for a study of the band edges with spin–orbit coupling used 88 vCPU-seconds."]}}